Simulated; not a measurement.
{"formula": "Mg4Ta2O9", "space_group": "P-3c1", "property": "a calculation that gave no result", "of": "the optical frequencies, with the atoms that move in each", "method": {"name": "lattice dynamics at Γ, starting from the crystal as relaxed in r²SCANh", "program": "our DFT code", "in_general": "The harmonic frequencies at the zone centre of the primitive cell are calculated in the ground state's own method and magnetic order, for a metal or an insulator. They leave out the longitudinal shift, anharmonicity and the rest of the zone, so they can't show that a crystal is stable. Against 15 or more crystals' measurements, r²SCAN's and HSE06's highest frequency was typically 2 or 3% off, more if soft. Our DFT code gives the force constants, or VASP the forces on displaced atoms, from which our own scripts take them. The scripts impose the crystal's symmetry and the acoustic sum rule, and find the modes."}, "notes": ["Its times may leave out other runs that it had begun."], "structure": {"cell": {"a": 5.145, "c": 13.995}, "sites": [["Mg", "4d", "1/3", "2/3", 0.0162], ["Mg", "4d", "1/3", "2/3", 0.3094], ["Ta", "4c", 0, 0, 0.1426], ["O", "6f", 0.2882, 0, 0.25], ["O", "12g", 0.0287, 0.3465, 0.9153]], "relaxed_in": "r²SCANh", "starting_structure": "a measured one from the Crystallography Open Database"}, "notes_on_the_results": {"notes": ["It was stopped before it finished."]}, "run_times": {"this_calculation": ["Our DFT code, r²SCANh DFPT Γ-point phonons with their ground state, unfinished (30 atoms, 36 k-points): 5.0 h on 16 vCPUs (AMD EPYC)."]}}